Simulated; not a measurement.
{"material": "amorphous SiO₂/largely crystalline HfO₂ with an oxide layer of Y, at 3.6×10¹⁴ cations/cm²", "family": "thinner and thicker dipole layers between amorphous silica and largely crystalline hafnia", "design": {"dopant": "Y", "codopant": null, "share": 50, "cations": 4}, "added_cations_1e14_per_cm2": {"Y": 3.63}, "method": "Learned potentials made this structure. NEP89 quenched the two films, and PET-MAD relaxed them, and then, with every mass set to 25 u, melted the middle of the stack at 5000 K, held it at 3200 K for 4.5 ps, cooled it to 1400 K in 9 ps and then to 100 K, and relaxed it. r²SCAN at 500 eV (PAW, Γ point, dipole correction) then relaxed it for up to 12 steps, towards 0.12 eV/Å. Atoms tagged 0 stayed where the potentials put them, and those tagged 2 moved as one body. The undoped stacks' and crystalline oxides' values were calculated beforehand in the DFT code, with the same PAW files. A threshold shift is the vacuum step of a blank, which is the same stack with a layer of HfO₂, less this stack's. The blank's layer has as many cations as this one. What HSE06 adds to the blank is taken from a blank with eight. No cell was tested for whether bonds still join the silica to the hafnia.", "check_against_measurements": "At this dose the method failed its check. With La, Al and Y, mean shifts from the blank were 0.165 V off, where predicting no shift gives 0.166, though the three came out in the measured order. From the stack with no layer, which wasn't the check's zero, they were 0.05 V off. The measured values were interpolated or scaled from other doses, and the other elements and quantities are unchecked at this one. Measured with Y alone, in other stacks: −0.14 V for 0.1 nm of its oxide, and −0.22 V for 0.7 nm (Zheng et al., IEEE Transactions on Electron Devices, 2022).", "limits": "There is no silicon channel, gate metal or fixed charge, and the layer was put at the interface by hand. The potentials have no explicit long-range electrostatics. PET-MAD's energies favour large dipoles more than r²SCAN's do, so it probably exaggerates differences between layers. The slab's free faces can set its gap. The melt's height is fixed by an assumed volume for each oxide, which the added thickness mostly repeats.", "note": "This is one small glass. Its step scatters from glass to glass by 0.6 to 1.2 V, depending on the layer, so only the mean of many is a prediction. A state's shares are as the DFT code divides it among the atoms, and another division would give other shares.", "zero_of_the_shifts": "The blank only adds HfO₂ to HfO₂, which should shift nothing, yet its vacuum step lies 0.21 ± 0.05 V from that of the stack with no layer, for an unknown cause. So the zero of these shifts is unsure by about that much, and those from the blank were mostly more negative than the measured ones. This layer's mean shift is negative from the blank and positive from the stack with no layer, so the calculation doesn't show which way it moves a threshold.", "threshold_shift_of_all_cells_V": {"mean": -0.165, "standard_error": 0.071, "cells": 128, "mean_from_the_stack_with_no_layer": 0.048}, "r2SCAN": {"vacuum_step_hafnia_less_silica_eV": -1.544, "slab_gap_eV": 3.899, "highest_filled_state_shares": {"Si": 0.01, "O": 0.95, "Hf": 0.02, "Y": 0.01}, "lowest_empty_state_shares": {"Si": 0.0, "O": 0.39, "Hf": 0.61, "Y": 0.0}, "threshold_shift_V": 0.362, "largest_force_left_eV_per_angstrom": 0.133, "dopants": {"Y": {"effective_coordination_number": 4.93, "oxygen_bond_angstrom": 2.258, "share_of_its_oxygens_on_Si": 0.62, "share_of_its_oxygens_on_Hf": 0.44}}, "Si_O_Si_bridges": 42, "oxygens_on_one_Si": 12, "O_O_bonds": 0}, "structure_from_the_learned_potentials": {"cell_angstrom": [10.5, 10.5, 28.0], "elements": "Si Si O O O Si O Si Si O O Si O O Si O O O O O O Si O O Si Si Si Si O O O Si O O O O Si O Si O O O O O Si O O O Si O O Si O Si O O Si O O O Si O Si O O O O O Si O Si O O O O Hf O Hf O Hf O O Hf O Hf Hf O O Hf O O O Hf O Hf O Hf O O O Hf O Hf O Hf Hf O Hf O O O O O O O O O O O O Hf O O O O Hf Hf O O Hf O O O Hf Hf Hf O Hf O O Hf O O O Y O O O Y O O Y O Y", "tags": "0110110001000111101101101011110110011101111111001001001110100000110001002121111122221222211212122111112211122121112121212212121212222122211122111111111111", "positions_angstrom": [[5.265, 9.789, 6.247], [7.561, 5.777, 9.3], [5.132, 7.213, 12.272], [4.364, 3.748, 6.652], [0.829, 5.617, 10.983], [2.049, 4.043, 13.765], [2.082, 4.79, 7.303], [4.171, 7.804, 8.261], [0.012, 1.104, 6.974], [3.068, 10.288, 12.342], [4.382, 6.175, 7.98], [0.307, 8.926, 5.983], [2.952, 1.602, 7.457], [9.696, 1.743, 13.218], [10.067, 8.53, 11.204], [8.641, 5.309, 10.421], [7.892, 5.396, 14.549], [5.263, 8.869, 7.625], [10.13, 3.322, 11.202], [1.077, 9.043, 10.879], [6.665, 4.502, 8.773], [0.994, 6.386, 12.444], [1.806, 2.926, 9.196], [0.81, 10.486, 6.086], [8.938, 2.007, 14.598], [8.231, 9.89, 6.22], [7.565, 9.547, 12.454], [5.585, 7.744, 10.876], [1.614, 2.678, 12.975], [3.418, 4.567, 13.054], [0.596, 0.721, 8.472], [6.799, 4.253, 14.299], [7.546, 8.721, 13.825], [3.448, 6.298, 5.611], [4.139, 8.991, 5.321], [6.435, 9.175, 11.225], [1.957, 10.358, 11.192], [6.705, 2.325, 10.673], [2.056, 1.378, 8.79], [10.168, 7.374, 12.352], [9.413, 8.094, 9.793], [5.635, 4.319, 15.402], [6.579, 6.831, 10.011], [0.899, 5.178, 13.587], [10.14, 4.7, 10.37], [4.464, 2.212, 12.747], [1.498, 8.148, 5.192], [10.365, 4.466, 8.779], [0.279, 2.225, 12.159], [6.758, 9.815, 5.561], [2.825, 8.132, 7.402], [5.944, 3.37, 9.739], [8.307, 6.558, 8.072], [2.994, 7.885, 5.795], [4.321, 8.094, 9.852], [2.83, 0.441, 9.877], [4.672, 3.795, 12.34], [8.932, 0.849, 6.611], [9.026, 9.626, 11.782], [9.318, 9.075, 5.293], [3.603, 5.219, 6.872], [0.397, 2.699, 6.864], [4.455, 2.186, 7.259], [5.073, 0.924, 6.422], [4.732, 3.982, 10.696], [2.286, 7.214, 12.765], [5.297, 2.321, 8.658], [10.45, 8.149, 7.401], [1.056, 3.74, 7.972], [6.984, 0.513, 12.845], [9.045, 8.014, 8.23], [8.076, 9.159, 7.653], [2.046, 5.769, 22.749], [3.88, 10.1, 17.098], [9.042, 5.769, 22.745], [5.23, 8.522, 17.317], [5.597, 7.531, 15.665], [3.916, 5.952, 18.702], [8.504, 0.628, 15.279], [7.307, 0.3, 18.584], [9.035, 2.959, 22.805], [2.041, 0.518, 22.755], [0.293, 1.81, 22.383], [0.297, 0.557, 20.799], [9.295, 3.406, 17.411], [9.048, 9.648, 21.285], [9.047, 0.52, 22.756], [0.292, 3.283, 20.996], [3.794, 7.058, 22.381], [7.466, 2.727, 14.373], [5.794, 6.995, 18.532], [5.543, 8.208, 22.808], [7.254, 5.568, 18.675], [5.539, 0.518, 22.741], [1.989, 9.103, 17.001], [7.302, 0.551, 20.798], [2.045, 4.396, 21.277], [8.573, 6.691, 17.65], [2.003, 5.051, 19.032], [2.058, 10.2, 19.065], [5.29, 3.273, 17.038], [9.084, 4.64, 19.203], [9.039, 4.394, 21.279], [7.28, 5.805, 20.799], [0.022, 6.186, 18.561], [3.98, 0.736, 18.714], [9.789, 2.938, 15.581], [5.537, 4.398, 21.281], [2.046, 2.96, 22.805], [6.798, 9.834, 16.821], [2.044, 8.211, 22.807], [9.047, 9.826, 19.178], [0.622, 2.555, 18.176], [3.371, 2.37, 17.786], [7.298, 8.529, 20.996], [5.184, 1.694, 15.688], [5.539, 5.766, 22.759], [8.75, 1.649, 18.199], [3.782, 0.549, 20.793], [0.598, 10.496, 16.865], [5.544, 9.64, 21.278], [5.536, 2.959, 22.805], [3.407, 7.634, 17.747], [3.795, 8.525, 20.988], [0.254, 4.917, 17.069], [3.789, 1.809, 22.375], [1.99, 3.776, 17.235], [3.791, 3.273, 20.98], [5.442, 4.525, 19.136], [7.293, 7.058, 22.383], [0.297, 8.529, 20.986], [0.298, 5.806, 20.794], [7.286, 3.279, 20.986], [0.112, 0.622, 18.61], [0.297, 7.062, 22.377], [2.045, 9.646, 21.279], [3.798, 5.802, 20.797], [6.527, 0.43, 14.93], [5.821, 1.711, 18.421], [2.436, 9.215, 15.09], [7.289, 1.812, 22.377], [9.049, 8.208, 22.808], [0.744, 7.742, 17.776], [7.31, 3.984, 17.384], [3.945, 7.945, 13.868], [6.081, 4.384, 12.854], [0.792, 0.968, 11.327], [5.524, 9.745, 19.172], [5.363, 0.815, 11.369], [4.933, 9.955, 14.184], [3.792, 4.784, 17.126], [7.756, 7.275, 15.39], [2.277, 3.46, 15.263], [3.306, 0.789, 14.39]]}, "structure_after_r2SCAN": {"cell_angstrom": [10.5, 10.5, 28.0], "elements": "Si Si O O O Si O Si Si O O Si O O Si O O O O O O Si O O Si Si Si Si O O O Si O O O O Si O Si O O O O O Si O O O Si O O Si O Si O O Si O O O Si O Si O O O O O Si O Si O O O O Hf O Hf O Hf O O Hf O Hf Hf O O Hf O O O Hf O Hf O Hf O O O Hf O Hf O Hf Hf O Hf O O O O O O O O O O O O Hf O O O O Hf Hf O O Hf O O O Hf Hf Hf O Hf O O Hf O O O Y O O O Y O O Y O Y", "tags": "0110110001000111101101101011110110011101111111001001001110100000110001002121111122221222211212122111112211122121112121212212121212222122211122111111111111", "positions_angstrom": [[5.265, 9.789, 6.247], [7.53, 5.803, 9.312], [5.042, 7.487, 12.315], [4.364, 3.748, 6.652], [0.745, 5.852, 10.881], [1.878, 4.286, 13.715], [2.082, 4.79, 7.303], [4.171, 7.804, 8.261], [0.012, 1.104, 6.974], [3.144, 10.271, 12.342], [4.382, 6.175, 7.98], [0.307, 8.926, 5.983], [2.952, 1.602, 7.457], [9.455, 2.037, 13.153], [9.949, 8.73, 11.183], [8.615, 5.318, 10.418], [7.728, 5.635, 14.269], [5.263, 8.869, 7.625], [10.304, 3.442, 11.187], [0.991, 9.189, 10.884], [6.665, 4.502, 8.773], [0.829, 6.571, 12.367], [1.812, 2.924, 9.188], [0.81, 10.486, 6.086], [8.716, 2.395, 14.527], [8.231, 9.89, 6.22], [7.448, 9.714, 12.369], [5.557, 7.838, 10.876], [1.451, 2.761, 13.253], [3.179, 4.649, 12.816], [0.596, 0.721, 8.472], [6.544, 4.595, 14.064], [7.517, 8.772, 13.627], [3.448, 6.298, 5.611], [4.139, 8.991, 5.321], [6.382, 9.305, 11.09], [1.953, 10.418, 11.268], [6.628, 2.428, 10.716], [2.056, 1.378, 8.79], [10.029, 7.573, 12.319], [9.349, 8.191, 9.791], [5.359, 4.876, 15.114], [6.538, 6.836, 10.069], [0.671, 5.318, 13.433], [10.142, 4.797, 10.342], [4.333, 2.312, 12.658], [1.498, 8.148, 5.192], [10.365, 4.466, 8.779], [0.224, 2.346, 12.248], [6.758, 9.815, 5.561], [2.825, 8.132, 7.402], [5.889, 3.419, 9.717], [8.307, 6.558, 8.072], [2.994, 7.885, 5.795], [4.286, 8.118, 9.842], [2.818, 0.511, 9.944], [4.465, 3.881, 12.177], [8.932, 0.849, 6.611], [8.919, 9.881, 11.691], [9.318, 9.075, 5.293], [3.603, 5.219, 6.872], [0.397, 2.699, 6.864], [4.455, 2.186, 7.259], [5.073, 0.924, 6.422], [4.548, 3.972, 10.531], [2.125, 7.348, 12.792], [5.297, 2.321, 8.658], [10.45, 8.149, 7.401], [1.056, 3.74, 7.972], [6.676, 0.583, 12.815], [9.045, 8.014, 8.23], [8.076, 9.159, 7.653], [1.612, 6.622, 22.59], [3.346, 10.954, 16.86], [8.607, 6.622, 22.586], [4.799, 9.325, 16.852], [5.216, 7.94, 15.518], [3.558, 6.804, 18.514], [8.232, 1.036, 15.208], [6.869, 1.088, 18.456], [8.6, 3.813, 22.646], [1.606, 1.372, 22.596], [-0.142, 2.664, 22.224], [-0.138, 1.41, 20.64], [8.878, 4.172, 17.196], [8.614, 10.501, 21.126], [8.612, 1.374, 22.598], [-0.142, 4.137, 20.838], [3.359, 7.912, 22.222], [7.177, 3.043, 14.252], [5.422, 7.832, 18.219], [5.109, 9.062, 22.649], [6.829, 6.387, 18.519], [5.105, 1.372, 22.582], [1.531, 9.803, 16.848], [6.867, 1.405, 20.64], [1.61, 5.25, 21.118], [8.207, 7.361, 17.418], [1.605, 5.872, 18.854], [1.628, 10.98, 18.941], [4.887, 4.02, 16.848], [8.662, 5.415, 19.039], [8.605, 5.248, 21.12], [6.845, 6.658, 20.64], [-0.37, 6.895, 18.394], [3.553, 1.48, 18.554], [9.463, 3.452, 15.459], [5.102, 5.252, 21.122], [1.612, 3.814, 22.647], [6.406, 10.601, 16.735], [1.609, 9.064, 22.648], [8.632, 10.652, 19.034], [0.19, 3.354, 18.061], [2.998, 3.196, 17.76], [6.864, 9.383, 20.837], [4.84, 2.356, 15.577], [5.105, 6.62, 22.6], [8.314, 2.418, 17.953], [3.347, 1.403, 20.635], [0.278, 11.322, 16.691], [5.11, 10.494, 21.119], [5.102, 3.812, 22.647], [3.026, 8.473, 17.575], [3.36, 9.379, 20.829], [-0.129, 5.645, 16.859], [3.354, 2.663, 22.216], [1.626, 4.537, 17.15], [3.356, 4.126, 20.821], [5.045, 5.376, 19.002], [6.859, 7.912, 22.224], [-0.138, 9.383, 20.827], [-0.136, 6.66, 20.635], [6.852, 4.132, 20.827], [-0.3, 1.413, 18.432], [-0.138, 7.916, 22.218], [1.611, 10.5, 21.12], [3.364, 6.656, 20.638], [6.253, 1.092, 14.849], [5.415, 2.51, 18.245], [2.072, 9.696, 14.963], [6.855, 2.666, 22.218], [8.614, 9.062, 22.65], [0.289, 8.521, 17.709], [6.887, 4.806, 17.199], [3.697, 8.39, 13.73], [5.857, 4.572, 12.606], [0.853, 1.058, 11.555], [5.054, 10.554, 18.994], [5.194, 0.913, 11.191], [4.715, 10.306, 14.673], [3.438, 5.601, 16.958], [7.331, 7.454, 15.219], [2.146, 4.004, 15.27], [3.062, 1.217, 14.536]]}, "run_times": ["melt and quench of 2 cells with the learned potential PET-MAD, 64 runs (154 atoms): 2,004 to 4,438 s each on 4 vCPUs (AMD EPYC, Intel Xeon).", "r²SCAN relaxation, 128 runs (154 atoms): 98 to 738 s each on 16 vCPUs (AMD EPYC, Intel Xeon).", "HSE06 single point, 4 runs (154 atoms): 364 to 607 s each on 16 vCPUs (AMD EPYC)."]}